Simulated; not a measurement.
{"property": "core-level binding energies and their shifts (XPS)", "surface": "hydroxylated monoclinic HfO₂(-111), with 2.3 terminal OH and 2.3 bridging OH per nm²", "species": "Zr(NMe2)4 (tetrakis(dimethylamido)zirconium), adsorbed whole. Its Zr is bonded to 2 O of the surface; 2 of its N are each bonded to 1 Hf of the surface. It accepts 1 hydrogen bond.", "structure_from": "r²SCAN+rVV10 in our DFT code relaxed it, after a search with a learned potential. It's the lowest structure found in which the adsorbate stays whole, but the search also met a lower product of a reaction. In that functional it lies at -3.22 eV from the clean slab and the free adsorbate.", "series": ["Core levels after adsorption of compounds of Zr on hydroxylated monoclinic HfO₂(-111), with 2.3 terminal OH and 2.3 bridging OH per nm², changing the ligands", "Core levels after adsorption of the compounds M(NMe2)4 on hydroxylated monoclinic HfO₂(-111), with 2.3 terminal OH and 2.3 bridging OH per nm², changing the central atom M", "Core levels after adsorption of Zr(NMe2)4 on hydroxylated crystalline oxides, changing the oxide", "Core levels after adsorption of Zr(NMe2)4 on hydroxylated HfO₂, changing its form and face", "Core levels after adsorption of Zr(NMe2)4 on the metals, nitrides and oxides that meet in selective deposition, changing the surface", "Core levels after adsorption of Zr(NMe2)4 on monoclinic HfO₂(-111), changing how the surface is ended"], "slab": "The slab was cut from the bulk crystal, with 3 trilayers, of which the lowest is held. Water was split on it, at places that were sought with the learned potential PET-MAD and ranked in r²SCAN+rVV10. Its back has the same ending, which is held too. Here its cell has 36 H, 78 O, 36 Hf, Zr, 8 C and 4 N in all, on 1.31 nm², which makes 0.76 of the added species per nm². A terminal OH can lean over to bridge two Hf at almost no change of energy, so an adsorbate can move it. On the like face of ZrO₂ every OH is bridging.", "definition": "A binding energy is the energy that takes one electron out of that atom's core shell, with the other electrons relaxed and the nuclei held, as in the main line of an X-ray photoelectron spectrum (XPS). It counts from the clean face's vacuum level, with the substrate's own lines held where they are on the clean face, as spectra are aligned in practice. A measured spectrum counts from the sample's Fermi level, and so lies several eV lower, so it's the distances between the lines here, the substrate's included, that compare with one. A shift is this line less the other, so that a positive one is a higher binding energy. Its initial-state part is the change in the depth of the shell's Kohn–Sham level without a hole, and its final-state part is the rest, which is negative where the hole is better screened. Satellites, multiplets and vibrations are left out.", "method": "Plane-wave PAW DFT in VASP 6.6.1, in r²SCAN, HSE06 and PBEsol, all on that one structure, with a cutoff of 450 eV, real-space projectors, Gaussian smearing of 0.05 eV, the Γ point, and the Coulomb kernel cut off across the vacuum. The PAW files are H, O, Hf_sv_GW, Zr_sv, C and N_GW. Each energy is the difference of two self-consistent total energies, with and without the hole (ΔSCF). The hole is spherical and has no spin, and the rest of the core is frozen. The runs have no spin. The electron leaves the slab. Our own classical correction turns the thin slab, with a hole in every cell, into a thick solid with one hole. It treats the hole as a charge in a layered dielectric (after Komsa and Pasquarello, Phys. Rev. Lett. 110, 095505, 2013), whose permittivity is the slab's own answer to a field in r²SCAN. With a hole the bands' fillings are held, with few or no empty bands, so VASP's warnings of too few bands and of their order are expected. The energy is minimised until a step gains under 3 meV, or for at most 16 steps (twice, if those still gain over 30), in PBEsol from the ground state's orbitals, and then in each other functional from the last one's. That aims at the state which grows out of the ground state, though where the hole pulls an empty level down, electrons can drift into it. Charges are Bader's, from critic2, and count the hole's own. They're only a rough guide to a shift, since a hole makes its atom's basin swell, and the border between two atoms of one element moves easily. So a species' gain of Bader electrons overstates what the hole draws from the slab, most of all where its atom is bonded to the surface. A bond here is a distance within about 0.4 Å of the sum of two covalent radii.", "scale": "The calculation gives only differences, so each functional is made to match one measured line of each element, which no shift depends on: Zr 3d5/2 at 178.8 eV from the Fermi level in zirconium (as given by the X-Ray Data Booklet), with HSE06 made to match r²SCAN on ZrCl4 gas instead; N 1s at 405.52 eV in NH3 gas (as given by Jana and Herbert, 2023); C 1s at 290.84 eV in CH4 gas (as given by Wang and Chong, 2025); Hf 4f7/2 at 14.2 eV from the Fermi level in hafnium (as given by the X-Ray Data Booklet), with HSE06 made to match r²SCAN on HfCl4 gas instead; O 1s at 539.9 eV in H2O gas (as given by Ozaki et al., 2016). ", "known_errors": "Our lab check was on OH, water and small molecules on oxides, half of them on TiO₂. r²SCAN missed 14 measured shifts between two lines of one element in one sample by 0.30 eV on average, or 11% of their mean size (HSE06 by 0.31 eV and PBEsol by 0.29 eV), and by 1.1 at most, and had the right sign in 14 of the 14 of 0.2 eV or more. It missed 4 distances between lines of unlike elements by 0.34 eV on average, or 0.16% (HSE06 by 0.26 eV and PBEsol by 0.53 eV), and by 0.5 at most. That met our own marks. It had no case like this one, with such a species on this sort of substrate, so these values' errors may be larger. A transition metal's own line in a compound is less sure: r²SCAN missed 6 measured shifts of Ti, Cr, Fe and Co between gases by 0.45 eV on average, or 18% (HSE06 by 0.30 eV). The scale of Zr and Hf is set in a metallic crystal, and carries over to other materials less well. On such scales r²SCAN's binding energies of gases were off from measurements by -0.1 to +0.1 eV for Sn, -1.2 to -0.3 eV for Ti, -1.1 to -0.3 eV for Cr, +0.3 to +0.4 eV for Fe and +0.2 to +0.9 eV for Co (at most 0.3%), and no other element was tested. A distance between such a line and another element's has that error too, and shifts between like compounds should be surer. On the molecules by which we chose the PAW files, r²SCAN's shifts differed on average from those of all-electron PySCF, whose whole core relaxes, by 0.05 eV for Zr (2%; 4 molecules; 0.05 eV in the final-state part alone), 0.04 eV for N (1%; 8 molecules; 0.02 eV in the final-state part alone), 0.05 eV for C (1%; 10 molecules; 0.03 eV in the final-state part alone), 0.04 eV for Hf (2%; 3 molecules; 0.25 eV in the final-state part alone) and 0.03 eV for O (2%; 8 molecules; 0.05 eV in the final-state part alone). In tests on a few insulators and semiconductors, a line moved by 0.03 eV on average and 0.16 at most with the holes twice as far apart, at the same coverage (21 holes, in PBEsol); by 0.03 eV on average and 0.10 at most with a thicker slab (9 holes, in PBEsol); by 0.01 eV on average and 0.08 at most with a finer k-mesh (15 holes, in PBEsol); by 0.03 eV on average and 0.13 at most with a cutoff of 600 eV and exact projectors (9 holes, in r²SCAN). Between our thin slabs of one compound, the distance of the substrate's own lines from each other varies by up to about 0.4 eV (0.7 in SrTiO₃). No shift of a surface species from a free molecule was checked against measurements, and such a one also has the error of the face's vacuum level. The lines are for this coverage, and include the field of the species in the other cells. In three PBEsol tests outside metals, a quarter of the coverage moved a line by 0.14 to 0.37 eV, or 14 to 27% of the species' change to the vacuum level. A line also depends on its structure: bonds 0.02 Å shorter moved one molecule's Hf 4f by 0.22 eV.", "substrate": {"about": "Its own lines are of a hole on one atom near the clean slab's middle, which is only 5 Å under its outermost atoms, moved by their initial-state shifts to the mean of that element's atoms there.", "binding_energy_eV": {"Hf 4f7/2": {"r²SCAN": 21.33, "HSE06": 21.31, "PBEsol": 20.97}, "O 1s": {"r²SCAN": 535.2, "HSE06": 535.2, "PBEsol": 535.35}}, "standard_deviation_of_those_atoms'_levels_in_r²SCAN_eV": {"Hf": 0.05, "O": 0.21}, "electronic_permittivity_in_the_slab's_middle_in_r²SCAN": 4.5, "change_of_the_vacuum_level_from_the_clean_face's_in_r²SCAN_eV": -0.69}, "lines": [{"line": "Zr 3d5/2", "atom": "Zr1", "which_is": "Zr in Zr(NMe2)4, bonded to 4 N, and to 2 O of the surface", "atoms_like_it_with_itself": 1, "bond_lengths_ang": {"N": [2.07, 2.22, 2.26, 2.35], "surface O": [2.17, 2.27]}, "height_over_the_clean_face's_outermost_heavy_atom_ang": 1.1, "binding_energy_eV": {"r²SCAN": 186.05, "HSE06": 186.07, "PBEsol": 185.7}, "shifts": [{"from": "free Zr(NMe2)4's Zr bonded to 4 N", "eV": {"r²SCAN": 0.83, "HSE06": 0.85, "PBEsol": 0.77}, "initial-state_part_in_r²SCAN_eV": 1.87, "final-state_part_in_r²SCAN_eV": -1.04}], "in_r²SCAN": {"bader_charge_without_and_with_the_hole_e": [2.46, 2.37], "species'_gain_of_bader_electrons_with_the_hole": 0.3, "correction_for_the_hole's_images_already_included_eV": 2.82}}, {"line": "N 1s", "atom": "N2", "which_is": "N in Zr(NMe2)4, bonded to 2 C and Zr, and to Hf of the surface", "atoms_like_it_with_itself": 2, "bond_lengths_ang": {"C": [1.48, 1.48], "Zr": [2.35], "surface Hf": [2.39]}, "height_over_the_clean_face's_outermost_heavy_atom_ang": 0.9, "binding_energy_eV": {"r²SCAN": 402.75, "HSE06": 402.84, "PBEsol": 402.93}, "shifts": [{"from": "free Zr(NMe2)4's N bonded to 2 C and Zr", "eV": {"r²SCAN": -0.09, "HSE06": -0.04, "PBEsol": -0.09}, "initial-state_part_in_r²SCAN_eV": 1.03, "final-state_part_in_r²SCAN_eV": -1.12}], "in_r²SCAN": {"bader_charge_without_and_with_the_hole_e": [-1.27, -1.2], "species'_gain_of_bader_electrons_with_the_hole": 0.21, "range_of_the_like_atoms'_initial-state_shifts_from_this_one_eV": [0.0, 0.06], "correction_for_the_hole's_images_already_included_eV": 2.75}}, {"line": "C 1s", "atom": "C3", "which_is": "C in Zr(NMe2)4, bonded to 3 H and N", "atoms_like_it_with_itself": 8, "bond_lengths_ang": {"H": [1.09, 1.1, 1.1], "N": [1.47]}, "height_over_the_clean_face's_outermost_heavy_atom_ang": 1.3, "binding_energy_eV": {"r²SCAN": 290.08, "HSE06": 290.12, "PBEsol": 290.04}, "shifts": [{"from": "free Zr(NMe2)4's C bonded to 3 H and N (the mean of 8 such atoms, at 290.89 eV in r²SCAN, which lie from 290.81 to 290.98)", "eV": {"r²SCAN": -0.81, "HSE06": -0.8, "PBEsol": -0.83}, "initial-state_part_in_r²SCAN_eV": 0.37, "final-state_part_in_r²SCAN_eV": -1.18}], "in_r²SCAN": {"bader_charge_without_and_with_the_hole_e": [0.32, -0.8], "species'_gain_of_bader_electrons_with_the_hole": 0.15, "range_of_the_like_atoms'_initial-state_shifts_from_this_one_eV": [-0.22, 0.67], "correction_for_the_hole's_images_already_included_eV": 2.76}}, {"line": "N 1s", "atom": "N4", "which_is": "N in Zr(NMe2)4, bonded to 2 C and Zr", "atoms_like_it_with_itself": 2, "bond_lengths_ang": {"C": [1.44, 1.45], "Zr": [2.07]}, "height_over_the_clean_face's_outermost_heavy_atom_ang": 3.1, "binding_energy_eV": {"r²SCAN": 402.67, "HSE06": 402.71, "PBEsol": 402.85}, "shifts": [{"from": "free Zr(NMe2)4's N bonded to 2 C and Zr", "eV": {"r²SCAN": -0.17, "HSE06": -0.17, "PBEsol": -0.16}, "initial-state_part_in_r²SCAN_eV": 0.75, "final-state_part_in_r²SCAN_eV": -0.92}], "in_r²SCAN": {"bader_charge_without_and_with_the_hole_e": [-1.29, -1.21], "species'_gain_of_bader_electrons_with_the_hole": 0.2, "range_of_the_like_atoms'_initial-state_shifts_from_this_one_eV": [0.0, 0.13], "correction_for_the_hole's_images_already_included_eV": 2.98}}, {"line": "Hf 4f7/2", "atom": "Hf5", "which_is": "surface Hf bonded to 6 O, and to N of the species", "atoms_like_it_with_itself": 2, "bond_lengths_ang": {"O": [2.11, 2.11, 2.12, 2.13, 2.19, 2.27], "species N": [2.34]}, "height_over_the_clean_face's_outermost_heavy_atom_ang": -1.7, "binding_energy_eV": {"r²SCAN": 21.27, "HSE06": 21.27, "PBEsol": 20.9}, "shifts": [{"from": "the substrate's own line", "eV": {"r²SCAN": -0.06, "HSE06": -0.04, "PBEsol": -0.07}, "initial-state_part_in_r²SCAN_eV": -0.02, "final-state_part_in_r²SCAN_eV": -0.04}], "in_r²SCAN": {"bader_charge_without_and_with_the_hole_e": [2.65, 2.77], "range_of_the_like_atoms'_initial-state_shifts_from_this_one_eV": [0.0, 0.21], "correction_for_the_hole's_images_already_included_eV": 2.51}}, {"line": "O 1s", "atom": "O6", "which_is": "surface O bonded to 3 Hf, and to Zr of the species", "atoms_like_it_with_itself": 1, "bond_lengths_ang": {"Hf": [2.19, 2.23, 2.29], "species Zr": [2.27]}, "height_over_the_clean_face's_outermost_heavy_atom_ang": -1.1, "binding_energy_eV": {"r²SCAN": 535.14, "HSE06": 535.17, "PBEsol": 535.26}, "shifts": [{"from": "the substrate's own line", "eV": {"r²SCAN": -0.07, "HSE06": -0.03, "PBEsol": -0.09}, "initial-state_part_in_r²SCAN_eV": 0.01, "final-state_part_in_r²SCAN_eV": -0.08}], "in_r²SCAN": {"bader_charge_without_and_with_the_hole_e": [-1.36, -0.83], "correction_for_the_hole's_images_already_included_eV": 2.58}}, {"line": "O 1s", "atom": "O7", "which_is": "surface O bonded to H and Hf, and to Zr of the species", "atoms_like_it_with_itself": 1, "bond_lengths_ang": {"H": [0.96], "Hf": [2.12], "species Zr": [2.17]}, "height_over_the_clean_face's_outermost_heavy_atom_ang": 0.0, "binding_energy_eV": {"r²SCAN": 536.88, "HSE06": 536.88, "PBEsol": 536.88}, "shifts": [{"from": "the substrate's own line", "eV": {"r²SCAN": 1.67, "HSE06": 1.69, "PBEsol": 1.53}, "initial-state_part_in_r²SCAN_eV": 0.82, "final-state_part_in_r²SCAN_eV": 0.85}], "in_r²SCAN": {"bader_charge_without_and_with_the_hole_e": [-1.3, -0.82], "correction_for_the_hole's_images_already_included_eV": 2.65}}], "agreement_of_the_functionals": {"shifts_whose_sign_they_agree_on": 4, "shifts_whose_sign_they_disagree_on": 0, "other_shifts_within_0.1_eV_of_zero_in_one_or_more": 3, "their_mean_span": "0.06 eV, or 12% of the shifts' mean size"}, "clean_face's_top_atoms'_binding_energies_in_r²SCAN_eV": ["O bonded to H and Hf, 0.0 Å deep: 535.96", "Hf bonded to 7 O, 1.9 Å deep: 21.28", "Hf bonded to 7 O, 2.2 Å deep: 21.59", "O bonded to H and 2 Hf, 0.6 Å deep: 536.22", "O bonded to 3 Hf, 1.3 Å deep: 534.75", "O bonded to 3 Hf, 1.2 Å deep: 535.15", "Hf bonded to 6 O, 1.9 Å deep: 21.52", "O bonded to 4 Hf, 2.8 Å deep: 535.51", "O bonded to 3 Hf, 2.0 Å deep: 534.75", "O bonded to 3 Hf, 1.7 Å deep: 535.11", "O bonded to 3 Hf, 3.2 Å deep: 535.19"], "structure": {"about": "In Å, with z along the outward normal. The atoms with lines are numbered, and the rest of the species and the slab's nearest atoms follow.", "cell_ang": [[11.87, 0.0, 0.0], [-4.945, 11.033, 0.0], [0.0, 0.0, 26.0]], "atoms": ["Zr1 0.00 0.00 0.00", "N2 1.11 2.07 -0.16", "C3 1.05 -3.14 0.26", "N4 0.30 -0.04 2.05", "Hf5 1.01 -1.96 -2.80", "O6 0.51 0.08 -2.21", "O7 -1.35 1.28 -1.11", "C -0.75 0.82 2.55", "C 1.07 -0.56 3.15", "H -1.45 0.28 3.21", "H -0.36 1.68 3.12", "H -1.36 1.25 1.74", "H 1.56 0.24 3.72", "H 1.84 -1.25 2.81", "H 0.43 -1.11 3.86", "C -3.27 -0.33 0.39", "N -1.97 -0.98 0.28", "C -1.97 -2.05 1.28", "H -3.42 0.14 1.38", "H -3.41 0.42 -0.38", "H -4.09 -1.06 0.28", "H -0.99 -2.49 1.39", "H -2.67 -2.85 1.00", "H -2.28 -1.68 2.27", "C 2.30 2.09 0.73", "C 0.30 3.20 0.34", "H 2.96 1.25 0.57", "H 1.97 2.06 1.78", "H 2.88 3.01 0.58", "H -0.62 3.33 -0.22", "H 0.07 3.07 1.40", "H 0.86 4.14 0.25", "C 2.45 -1.24 -0.03", "N 1.18 -1.87 -0.47", "H 2.45 -1.05 1.04", "H 3.30 -1.90 -0.25", "H 2.63 -0.31 -0.57", "H 0.09 -3.61 0.03", "H 1.86 -3.81 -0.01", "H 1.11 -2.98 1.34", "H -2.04 1.87 -0.79", "H -2.52 -1.93 -1.07", "O 2.14 -3.74 -2.94", "O -0.27 -3.55 -2.27", "O 1.05 -2.19 -4.91", "Hf -1.48 0.57 -3.11", "O 3.35 1.29 -1.75", "O 3.05 -1.36 -2.83", "H 3.86 2.02 -1.31", "O -1.03 -1.43 -3.65", "O 3.96 -3.90 -1.11", "Hf 1.51 2.12 -2.51", "O 0.43 3.99 -2.29", "H 3.10 -5.42 -1.34", "O 4.57 3.66 -1.06", "O -3.41 0.01 -2.81", "H 4.81 -3.98 -0.67", "O -2.64 2.41 -3.10", "O -3.06 -2.48 -1.73", "O -0.21 2.10 -3.86", "O 2.56 -6.16 -1.72", "H 5.41 3.63 -0.59", "O 2.45 1.07 -4.14", "O -5.82 0.21 -2.27"]}, "run_times": ["the ground state of a slab in VASP, in PBEsol and then r²SCAN and then HSE06, with its answer to a field (163 atoms): 4,874 s on 16 vCPUs (AMD EPYC).", "a core hole of a slab in VASP, in PBEsol and then r²SCAN and then HSE06, 7 runs (163 atoms): 2,176 to 3,127 s each on 16 vCPUs (AMD EPYC, Intel Xeon)."]}